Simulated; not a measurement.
{"formula": "Nb6FeRu", "space_group": "I4/mmm", "property": "plasma frequency and Fermi velocity", "method": {"name": "r²SCAN", "program": "The DFT code and BoltzTraP2 26.3.1", "known_error": "In our tests on 28 metals, its plasma frequencies missed the measured ones by 13% in the median and were mostly too high, most of all in the magnets Fe and FeSn, at 1.7 and 2.6 times the measured."}, "notes": ["BoltzTraP2 interpolated the bands from 1245 irreducible k-points. The sums over the Fermi surface are at 300 K, without spin–orbit coupling. The plasma frequency is Drude's, unscreened. All electrons are taken to have one mean free path λ, which isn't calculated. Correlations that make electrons heavier are left out.", "These are the figures of the magnetic order that is given, and can change much with that order.", "The remaining notes are on the crystal's structure and ground state.", "r²SCAN puts the magnetic metals Cr, Fe and Co too low in energy beside many of their compounds, so one that has been made can seem unstable, most of all where that element is among its competing phases.", "r²SCAN can give a metal moments that are too large, or that the real one lacks, and can choose the wrong order."], "structure": {"cell": {"a": 4.56, "c": 12.836}, "sites": [["Nb", "4e", 0, 0, 0.2488], ["Nb", "8g", 0, 0.5, 0.1206], ["Fe", "2a", 0, 0, 0], ["Ru", "2b", 0, 0, 0.5]], "relaxed_in": "r²SCAN", "starting_structure": "a calculated one from the Alexandria database"}, "values": {"plasma_frequency_eV": 4.7, "rms_fermi_velocity_1e5_m_per_s": 4.79, "resistivity_times_mean_free_path_1e-16_ohm_m2": 12.0, "lowest_plasma_frequency_eV": 3.85, "highest_plasma_frequency_eV": 5.08, "resistivity_times_mean_free_path_along_best_axis_1e-16_ohm_m2": 10.5, "resistivity_times_mean_free_path_along_worst_axis_1e-16_ohm_m2": 16.4}, "ground_state": {"method": "r²SCAN", "program": "dft", "energy_above_hull_meV_per_atom": 56, "magnetic_order": "antiferromagnetic"}, "notes_on_the_results": {"notes": ["The plasma frequency is 5.08 eV in the ab plane and 3.85 along c, with a root mean square of 4.70. On their own k-mesh, these sums have 0.61 states per eV and atom at the Fermi level.", "The resistivity times λ is 10.5 × 10⁻¹⁶ Ω m² in the ab plane and 16.4 along c, with a harmonic mean of 12.0."]}, "run_times": {"this_property": ["r²SCAN single point with band energies, 12 runs (16 atoms, 324 k-points, spin-polarised): from 20 s (bands at 40 k-points) to 88 s (bands at 320 k-points) on 16 vCPUs, summing to 11 min.", "BoltzTraP2, band interpolation and Boltzmann transport, 5 runs (16 atoms): from 8 s (26 bands, 192 irreducible k-points) to 22 s (26 bands, 1,245 irreducible k-points) on 4 vCPUs (AMD EPYC), summing to 61 s.", "Together these used 2.9 vCPU-hours."]}}